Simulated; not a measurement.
{"formula": "K3CaNp2O9", "space_group": "P-3m1", "property": "band gap", "method": {"name": "HSE06, without phonons or spin–orbit coupling", "program": "dft", "known_error": "We have no test on such magnets, and in our tests on four magnetic dioxides of actinides HSE06 missed the measured gap by 0.3 eV on average."}, "notes": ["HSE06 with spin–orbit coupling isn't set up here for magnets.", "Spin–orbit coupling, which is left out, splits a partly filled f shell, and may change this gap markedly.", "The remaining notes are on the crystal's structure and ground state.", "A partly filled 5f shell has several states in r²SCAN, and a calculation can end in one that is up to 0.1 eV per atom above the lowest, with another gap and another ranking of the magnetic orders.", "The ground state's moments on neptunium are the spins alone, without the orbital moments that spin–orbit coupling brings. The real moments on neptunium, and their order, may be quite different, or they may vanish.", "r²SCAN can give a metal moments that are too large, or that the real one lacks, and can choose the wrong order."], "caution": "Some of these results are doubtful; see the notes after them.", "values": {"band_gap_eV": 2.34, "gap_type": "indirect", "valence_top_at": "K", "conduction_bottom_at": "A", "least_direct_gap_eV": 2.39, "least_direct_gap_at": "K", "band_gap_with_spin_orbit_eV": null, "sizes_of_the_largest_moments_within_atomic_spheres_μB": {"Np": 0.98}}, "structure": {"cell": {"a": 6.03, "c": 7.404}, "sites": [["K", "1a", 0, 0, 0], ["K", "2d", "1/3", "2/3", 0.343], ["Ca", "1b", 0, 0, 0.5], ["Np", "2d", "1/3", "2/3", 0.8349], ["O", "3e", 0.5, 0, 0], ["O", "6i", 0.179, 0.821, 0.6843]], "relaxed_in": "r²SCAN", "starting_structure": "a calculated one from the Alexandria database"}, "ground_state": {"method": "r²SCAN", "program": "dft", "energy_above_hull_meV_per_atom": 49, "band_gap_eV": 0.0, "band_gap_with_spin_orbit_eV": 0.0, "magnetic_order": "antiferromagnetic"}, "notes_on_the_results": {"notes": ["HSE06's run for the gap ends with other moments than the ground state's: the net moment per formula unit goes from 0.00 to 1.00 μB.", "The structure was relaxed as a metal's, since r²SCAN leaves it no gap.", "The remaining notes are on the crystal's structure and ground state.", "The ground state's Fermi level lies less than 0.1 eV above a gap of about 0.7 eV, with 1 electron between them for every 15 atoms, and less than 0.1 eV below a gap of about 1.4 eV, with 1 hole between them for every 15 atoms. r²SCAN puts the filled 5f levels of neptunium too high and the empty ones too low, which can close a gap. Such salts are usually insulators, so the real crystal may well have a gap."]}, "run_times": {"this_property": ["HSE06 single point with band energies, 2 runs (15 atoms, 100 k-points, spin-polarised): 9.7 min (bands at 6 k-points) and 13 min (bands at 4 k-points) on 16 vCPUs (AMD EPYC).", "HSE06 single point with band energies (15 atoms, 100 k-points, bands at 6 k-points, spin-polarised): 3.4 min on 32 vCPUs (AMD EPYC).", "PBEsol+U single point, 2 runs (15 atoms, 18 k-points, spin-polarised): 17 to 22 s each on 4 vCPUs (Intel Xeon).", "PBEsol+U search for the lowest filling of the orbitals (15 atoms, 18 k-points, spin-polarised, light settings): 14 s on 4 vCPUs (Intel Xeon).", "Together these used 7.8 vCPU-hours."]}}